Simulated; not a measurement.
{"formula": "Be2MnCl6", "space_group": "C2/c", "property": "relaxed structure and formation energy", "method": {"name": "r²SCAN+U (U = 1.7 eV on Mn)", "program": "dft", "known_error": "On oxides and halides with a U in our tests, it missed measured formation enthalpies by 0.03 eV per atom and volumes by 1% on average. Its competing phases and elements may have used any of our builds. Put on one zero, their energies agreed within 0.13 meV per atom in nine of ten, but about one magnetic run in fifty ended in another state."}, "notes": ["The hull is built from a list of measured and predicted phases of these elements, in the same method. Most of those were relaxed by a learned potential and then loosely by DFT, which in a few left the potential's cell as it was.", "The energies of the metals with a U, and of O₂, F₂ and Cl₂, each have a shift that is fitted to measured formation enthalpies.", "A label such as Cl1 counts that element's sites, in the structure's order.", "The formation energy is relative to hcp Be, Mn's fitted energy and Cl₂'s fitted energy.", "Our list of phases has no other structure of this formula, so none was compared.", "In our tests on five chlorides and bromides, the gap in r²SCAN with a U was up to 1.5 eV too narrow.", "r²SCAN+U can choose the wrong magnetic order, or give one to a crystal that really has none."], "values": {"formation_energy_eV_per_atom": -1.597, "energy_above_hull_meV_per_atom": 38, "band_gap_eV": 5.05, "gap_is_direct": true, "least_direct_gap_eV": 5.05, "density_g_per_cm3": 2.26, "volume_Å3_per_atom": 23.34, "magnetic_order": "antiferromagnetic", "kind_of_order_is_decided_in_this_method": true, "net_moment_μB_per_formula_unit": 0.0, "dimensions_of_bonding": 3, "is_polar": false, "nearest_neighbours_Å": {"Be–Cl": 2.02, "Mn–Cl": 2.39}, "neighbours": {"Be": "4 Cl (2 at 2.02, 1 at 2.04 and 1 at 2.06 Å) [BeCl₄ tetrahedron, angles 107 to 115°]", "Mn": "4 Cl (2 at 2.39 and 2 at 2.41 Å) [MnCl₄ tetrahedron, angles 102 to 125°]", "Cl1": "1 Be at 2.02 Å and 1 Mn at 2.41 Å", "Cl2": "1 Be at 2.02 Å and 1 Mn at 2.39 Å", "Cl3": "2 Be at 2.04 and 2.06 Å (117° apart)"}, "shortest_distances_of_other_pairs_Å": {"Be–Be": 3.49, "Be–Mn": 3.72}, "lowest_mixture_of_other_formulas": [{"formula": "BeCl2", "space_group": "I4_1/acd", "share_of_atoms": 0.667, "formation_energy_eV_per_atom": -1.635, "structure_is_from": "the Materials Project"}, {"formula": "MnCl2", "space_group": "R-3m", "share_of_atoms": 0.333, "formation_energy_eV_per_atom": -1.637, "structure_is_from": "the Materials Project"}], "energy_above_that_mixture_meV_per_atom": 38}, "structure": {"cell": {"a": 12.631, "b": 12.507, "c": 5.839, "beta": 114.34}, "sites": [["Be", "8f", 0.2131, 0.0768, 0.3023], ["Mn", "4e", 0, 0.2911, 0.25], ["Cl", "8f", 0.1151, 0.4039, 0.5973], ["Cl", "8f", 0.1253, 0.2036, 0.0958], ["Cl", "8f", 0.1651, 0.062, 0.5944]], "relaxed_in": "r²SCAN+U (U = 1.7 eV on Mn)", "before_relaxation": {"source": "a calculated one from the Alexandria database", "space_group": "C2/c", "cell": {"a": 12.701, "b": 12.928, "c": 5.909, "beta": 114.41}, "sites": [["Be", "8f", 0.2208, 0.0759, 0.3195], ["Mn", "4e", 0, 0.2848, 0.25], ["Cl", "8f", 0.1099, 0.3948, 0.5901], ["Cl", "8f", 0.1239, 0.1946, 0.1093], ["Cl", "8f", 0.1794, 0.0594, 0.6174]]}}, "notes_on_the_results": {"notes": ["DFT reaches this structure both by itself and after a learned potential has taken the relaxation's first steps. No distortion of lower symmetry was looked for, except any that an order of spins or orbitals brings, so the crystal may be unstable against one.", "The lowest orders that were compared lie within 1 meV per magnetic atom of each other, so in this method the crystal would order only below about 10 K, if at all, unless other pairs of spins couple more strongly.", "Through its 4 Cl, Be shares corners with 2 Be (Be–Cl–Be 117°) and 2 Mn. Through its 4 Cl, Mn shares corners with 4 Be.", "Occupations of the d shells' natural orbitals, out of 1 for each spin, with U = 1.7 eV on Mn: Mn, majority 1.00 × 3, 0.99 × 2 and minority 0.08, 0.06 × 2, 0.03 × 2.", "The band gap is direct, at the zone-boundary point k = (0, 0, 0.5). The conduction bands are as low at the zone-boundary point k = (0, 1, 0), to within 0.01 eV. Here k is in the reciprocal axes of the conventional cell."]}, "run_times": {"relaxation_and_ground_state": ["The learned potential PET-OMat, first guess at the structure, which DFT may not use (18 atoms): 11 s on 4 vCPUs (AMD EPYC).", "r²SCAN+U single point, 7 runs (18 atoms, spin-polarised): from 20 s to 27 s (both of those: 18 k-points, light settings) on 4 vCPUs (Intel Xeon), summing to 2.6 min.", "r²SCAN+U single point, 9 runs (spin-polarised): from 11 s (36 atoms, 12 k-points, light settings) to 28 s (18 atoms, 90 k-points) on 16 vCPUs (Intel Xeon), summing to 2.6 min.", "r²SCAN+U relaxation, 2 runs (18 atoms, spin-polarised): 17 s (18 k-points, 6 steps) and 27 s (24 k-points, 7 steps) on 16 vCPUs (Intel Xeon).", "r²SCAN+U single point with band energies, 2 runs (18 atoms, 90 k-points, spin-polarised): 34 s (bands at 10 k-points) and 91 s (bands at 66 k-points) on 16 vCPUs (Intel Xeon).", "Together these used 99 vCPU-minutes."]}}